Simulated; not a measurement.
{"fragment": "MoF3", "formula": "MoF3", "face": "hexagonal MoSi₂(10-11)", "about": "Part of a network of reactions for the thermal atomic layer deposition of MoSi2 on itself. The slab was cut from the crystal at rev-vdW-DF2's lattice (a = 4.612, c = 6.600 Å), and is 6.8 Å thick, with its lowest 45% of atoms held and Si outermost. In rev-vdW-DF2 it had the lowest surface energy, by only 0.7%, of 24 endings of 6 low-index faces that aren't polar, each in its smallest cell, at chemical potentials midway between those of the film's equilibria with its two neighbouring solids. In rev-vdW-DF2's tests of this slab with Cl, CO and an adatom, a finer k-mesh than the energies' moved an energy of adsorption by up to 0.02 eV (1.5%), a wider cell (where the site was the same) by 0.02 eV (1.3%), and more held layers by 0.03 eV (2.0%), where the percentages are of those energies' mean size. The solid MoSi2 of a cycle's reactions is the usual form, against which this one's static energy is +0.028 eV an atom in rev-vdW-DF2. The film is taken to be this form of the crystal, though it may grow in another, or be amorphous.", "method": "Plane-wave PAW DFT. rev-vdW-DF2 made the structures and vibrations, from starts that learned potentials proposed, and r²SCAN+rVV10, optB88-vdW and RPBE are single points on those structures. optB88-vdW is close kin to rev-vdW-DF2, so their agreement shows little, and RPBE has no dispersion, so it binds large fragments too weakly. A star marks what is adsorbed. Each fragment is alone in its cell on a clean face, where a film that grows is crowded and rough. Energies are electronic, with no zero-point energy unless they say so. The slab is Mo18Si42, with its lowest 27 atoms held, in a cell of 1.07 nm² by 22.5 Å, with a dipole correction. Its k-mesh is 2×2 shifted for structures and 3×3 for energies, which are extrapolated from a Gaussian smearing of 0.2 eV. Each energy had a search for lower electronic states. rev-vdW-DF2's also tested for a magnet, and the other methods have spin only where it found one. Free molecules and solids were relaxed in rev-vdW-DF2 too, in cells and meshes of their own, and each method has one cutoff for them and the slab. Atoms count as bonded within 1.22 times the sum of their covalent radii plus 0.1 Å, and hollows of different stacking aren't told apart. Wavenumbers are with the slab held still, so by the reduced mass the stretch of a bond to one of its atoms is too low, by up to about half where that atom is much the lighter.", "search": "The learned potential PET-MAD relaxed 112 starts, which were made by docking it at random sites. It then tried 64 changes to the lowest. Another learned potential relaxed 144 more starts. DFT relaxed 6 of the proposed structures.", "known_errors": ["Against 9 binding energies of H, O and small molecules on Ru, Rh and Ir, derived from measurements, the mean absolute error was 0.33 eV (29% of the mean size) in rev-vdW-DF2, 0.49 (43%) in r²SCAN+rVV10, 0.33 (29%) in optB88-vdW and 0.29 (25%) in RPBE. In rev-vdW-DF2, all of them were too strong. RPBE's error is mostly that of NH₃ and two alkanes, which it binds too weakly or not at all. In rev-vdW-DF2, 7 differences between them of over 0.2 eV (0.61 on average) were 25% off, and 100% had the right sign. So rev-vdW-DF2 missed our pass mark (0.2 eV and 25%, with differences under 50% off and 85% right in sign). Trends between faces are barely tested. No measured case had a halogen, a precursor or a large ligand, or was on Mo or a compound.", "In all 26 whole reactions that were checked against tabulated enthalpies (of metal halides, carbonyls and RuO₄), all four methods put the way from the gaseous precursor to the film too far uphill, by a mean 1.6 to 1.9 eV a molecule (47% to 57% of the mean size). Their spread doesn't show this error, and how it's shared among the steps is unknown.", "A random 75 early fragments were searched again, about three times as hard and from another seed. In rev-vdW-DF2 that found a state over 0.1 eV lower (3% of a mean formation energy) in 6 of them, by at most 0.8 eV. The larger ones among them had had about 50 to 65 starts on PET-MAD, where later ones have 112."], "first_starts_that_became_something_else_on_PET-MAD": {"MoF2* + F*": 33, "MoF* + 2 F*": 7}, "adsorption_energy_eV": {"reaction": "MoF3(g) → MoF3*", "unpaired_electrons_in_the_gas": 3, "rev-vdW-DF2": -3.85, "r²SCAN+rVV10": -3.8, "optB88-vdW": -3.88, "RPBE": -2.58, "range": "1.30 eV, 37% of their mean size (0.08 eV without RPBE)", "signs": "agree"}, "formation_energy_eV": {"reaction": "Mo(solid) + 3 HF(g) → MoF3* + 1.5 H2(g)", "rev-vdW-DF2": -2.34, "r²SCAN+rVV10": -2.66, "optB88-vdW": -2.71, "RPBE": -1.63, "range": "1.08 eV, 46% of their mean size (0.37 eV without RPBE)", "signs": "agree"}, "desorption": {"about": "Whole, by detailed balance with an ideal gas, assuming that every collision sticks with no barrier, on 15 sites a nm². It may react sooner. The adsorbate's atoms vibrate harmonically on a rigid slab, with imaginary modes and those under 50 cm⁻¹ raised to that, which understates the entropy of what is loosely bound.", "°C": [200, 300, 400], "rev-vdW-DF2_zero_point_change_on_adsorbing_eV": 0.03, "free_energy_of_adsorption_at_10_Pa_eV": {"rev-vdW-DF2": [-2.47, -2.19, -1.92], "r²SCAN+rVV10": [-2.41, -2.14, -1.87], "optB88-vdW": [-2.5, -2.22, -1.95], "RPBE": [-1.2, -0.93, -0.65]}, "log10_rate_constant_per_s": {"rev-vdW-DF2": [-22.5, -15.5, -10.6], "r²SCAN+rVV10": [-21.9, -15.0, -10.2], "optB88-vdW": [-22.8, -15.8, -10.9], "RPBE": [-9.0, -4.4, -1.2], "range": [13.8, 11.4, 9.7], "range_without_RPBE": [0.9, 0.8, 0.7]}}, "in_rev-vdW-DF2": {"bonded": "Mo to 2 Mo and 3 Si; F to 1 Si (×2)", "bonds_to_the_slab_Å": {"Mo1–Si(s)": [2.38, 2.63, 3.17], "Mo1–Mo(s)": [2.53, 2.68], "F3–Si(s)": [1.67], "F4–Si(s)": [1.68]}, "own_bonds_Å": {"Mo1–F2": 1.9, "Mo1–F4": 2.53}, "bader_charge_e": -1.5, "bader_charges_e": {"Mo1": 0.86, "F2": -0.61, "F3": -0.88, "F4": -0.87}, "work_function_eV": {"clean": 5.07, "with_it": 5.57}, "d_band_centre_of_the_bonded_atoms_when_clean_eV": -0.19, "largest_move_of_a_slab_atom_Å": 0.76, "wavenumbers_cm-1": "68 100 103 121 158 159 181 204 213 505 527 599", "poses_and_their_eV_above_it_on_the_structures_mesh": [["Mo to 2 Mo and 3 Si; F to 1 Si (×2)", 0.0], ["Mo to 1 Mo and 3 Si; F to 1 Si", 0.59], ["Mo to 1 Mo and 4 Si; F to 1 Si", 0.61], ["Mo to 1 Mo and 4 Si", 0.88]], "structure_Å": "Mo1 0.00 0.00 0.57; F2 0.10 0.00 2.47; F3 -2.50 0.56 1.19; F4 -1.49 -1.97 1.12; Mo(s) 0.33 -1.07 -1.70; Mo(s) -0.98 1.79 -1.17; Si(s) -1.91 -2.31 -0.47; Si(s) 1.56 1.55 -0.36; Si(s) 2.31 -1.17 0.14; Si(s) -3.83 0.25 0.22"}, "doubts": ["Some of these results are doubtful; see the notes after them."], "notes_on_the_results": {"doubts": ["It moves an atom of the slab by 0.76 Å, so it doesn't simply lie on the face as that was cut.", "It is 0.59 eV higher in rev-vdW-DF2 in the lowest pose found with no bond past the usual limit.", "In DFT 1 of its 6 starts didn't stay whole, and the lowest of those became MoF* + 2 F*, so this minimum may be a high and short-lived one, whose energy is no guide to how strongly the face binds it."]}, "run_times": ["a search for a fragment's poses with the learned potential PET-MAD (64 atoms): 331 s on 16 vCPUs (AMD EPYC).", "relaxations with a learned potential, and not DFT (64 atoms): 31 s on one shared H100.", "rev-vdW-DF2 relaxation of a slab, 7 runs (60 to 64 atoms): 35 to 269 s each on 16 vCPUs (AMD EPYC, Intel Xeon).", "rev-vdW-DF2 single point on a slab, with a search for lower electronic states, 3 runs (60 to 64 atoms): 17 to 409 s each on 16 vCPUs (AMD EPYC, Intel Xeon).", "r²SCAN+rVV10 single point on a slab, with a search for lower electronic states, 2 runs (60 to 64 atoms): 61 to 76 s each on 16 vCPUs (AMD EPYC).", "optB88-vdW single point on a slab, with a search for lower electronic states, 2 runs (60 to 64 atoms): 24 to 101 s each on 16 vCPUs (AMD EPYC, Intel Xeon).", "RPBE single point on a slab, with a search for lower electronic states, 2 runs (60 to 64 atoms): 34 to 78 s each on 16 vCPUs (Intel Xeon).", "rev-vdW-DF2 force constants of an adsorbate by finite differences in the DFT code (64 atoms): 199 s on 16 vCPUs (AMD EPYC)."]}